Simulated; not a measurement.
{"formula": "InBr3", "space_group": "C2/m", "property": "band gap under pressure", "method": {"name": "r²SCAN+rVV10, from cells of slightly less and more volume with the shape and atoms relaxed, at 0 K", "program": "dft", "known_error": "In our tests of r²SCAN on nine mostly stiff crystals without moments, the gap's dE/d ln V was on average 1.0 eV from the measured one and its dE/dP 7 meV per GPa, though a soft crystal's error per GPa can be many times that."}, "notes": ["Its molecules, chains or layers are only weakly bound to one another, so the modulus, and any slope per GPa, is rough.", "The remaining notes are on the crystal's structure and ground state.", "The gap of a halide in r²SCAN+rVV10 is typically 25 to 35% too narrow, by our tests."], "caution": "Some of these results are doubtful; see the notes after them.", "structure": {"cell": {"a": 6.729, "b": 11.648, "c": 6.683, "beta": 109.16}, "sites": [["In", "4g", 0, 0.1665, 0], ["Br", "4i", 0.2321, 0, 0.2477], ["Br", "8j", 0.2474, 0.173, 0.7556]], "relaxed_in": "r²SCAN+rVV10", "starting_structure": "a measured one from the Crystallography Open Database"}, "values": {"gap_slope_with_pressure_meV_per_GPa": -47.7, "gap_slope_with_log_volume_eV": 0.73, "least_direct_gap_slope_with_log_volume_eV": 1.15, "hydrostatic_bulk_modulus_GPa": 15.2}, "ground_state": {"method": "r²SCAN+rVV10", "program": "dft", "energy_above_hull_meV_per_atom": 0, "band_gap_eV": 3.01, "magnetic_order": "none"}, "notes_on_the_results": {"notes": ["With 2% less and more volume (steps of 0.02 in ln V), and the shape and atoms relaxed, the pressure changes by +0.33 and −0.28 GPa, which is a bulk modulus of 15.2 GPa. Each 1% of volume changes a by 0.23%, b by 0.22% and c by 0.50%, and the angles too.", "The r²SCAN+rVV10 gap changes by −15 meV when squeezed and by +14 meV when stretched, so dE/d ln V is 0.73 eV and dE/dP is −47.7 meV per GPa.", "The least direct gap changes by −24 meV when squeezed and by +22 meV when stretched, so its dE/d ln V is 1.15 eV and its dE/dP is −75.5 meV per GPa.", "A slope of under 1 eV in the volume is within the method's error, so even its sign is unsure."]}, "run_times": {"this_property": ["r²SCAN+rVV10 relaxation in a fixed cell, 9 runs (8 atoms, 180 k-points): from 7 s (1 step) to 15 s (3 steps) on 16 vCPUs (AMD EPYC), summing to 96 s.", "r²SCAN+rVV10 single point with band energies, 3 runs (8 atoms, 36 k-points): from 10 s (bands at 44 k-points) to 12 s (bands at 58 k-points) on 4 vCPUs (AMD EPYC), summing to 33 s.", "Together these used 28 vCPU-minutes."]}}